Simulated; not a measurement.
{"formula": "Au7P10I", "space_group": "P-62m", "property": "elastic stiffness", "method": {"name": "r²SCAN, from the stresses under strains of about 1% with the atoms relaxed, at 0 K", "program": "dft", "known_error": "In our tests of r²SCAN on semiconductors and insulators without moments, the bulk modulus was typically 6% from the measured one (167 crystals), and the shear modulus 4%, mostly too high (57)."}, "notes": ["The constants are the independent ones, in Voigt's notation, with x along a and y in the plane of a and b.", "The first three moduli are a polycrystal's, as Hill's means of Reuss's and Voigt's bounds, and they give the sound speeds and the Debye temperature. The hydrostatic bulk modulus is a single crystal's, in the limit of zero pressure. The minimum conductivity is Cahill's estimate of what vibrations alone would carry in the same solid fully disordered, at high temperature, and isn't the crystal's.", "An elastically stable crystal can still have unstable vibrations.", "The values leave out spin–orbit coupling.", "The remaining notes are on the crystal's structure and ground state.", "A real form can lie above another if it is made at high pressure or temperature. DFT can also misrank two forms, as r²SCAN puts rutile above anatase, and hcp Co above bcc."], "caution": "Some of these results are doubtful; see the notes after them.", "values": {"bulk_modulus_GPa": 88.6, "shear_modulus_GPa": 40.5, "young_modulus_GPa": 105, "poisson_ratio": 0.3, "elastically_stable": true, "elastic_constants_GPa": {"C11": 145, "C12": 46.3, "C13": 38.9, "C33": 288, "C44": 19.7}, "density_g_per_cm3": 7.96, "hydrostatic_bulk_modulus_GPa": 85.2, "bulk_modulus_bounds_GPa": [85.2, 91.9], "shear_modulus_bounds_GPa": [32.8, 48.1], "universal_anisotropy_index": 2.4, "bulk_over_shear_modulus": 2.19, "young_moduli_along_x_y_z_GPa": [128, 128, 272], "linear_compressibilities_along_x_y_z_per_TPa": [4.77, 4.77, 2.18], "longitudinal_sound_speed_km_per_s": 4.23, "transverse_sound_speed_km_per_s": 2.25, "mean_sound_speed_km_per_s": 2.52, "debye_temperature_K": 272, "minimum_lattice_thermal_conductivity_W_per_m_K": 0.64}, "structure": {"cell": {"a": 6.224, "c": 11.288}, "sites": [["Au", "2c", "1/3", "2/3", 0], ["Au", "2e", 0, 0, 0.2711], ["Au", "3g", 0.448, 0, 0.5], ["P", "4h", "1/3", "2/3", 0.2058], ["P", "6i", 0.3749, 0, 0.2967], ["I", "1a", 0, 0, 0]], "relaxed_in": "r²SCAN", "starting_structure": "a calculated one from the Materials Project"}, "ground_state": {"method": "r²SCAN", "program": "dft", "energy_above_hull_meV_per_atom": 15, "magnetic_order": "none"}, "notes_on_the_results": {"notes": ["The crystal is so anisotropic that its polycrystal's shear modulus, and what follows from that, is only a rough guide.", "The remaining notes are on the crystal's structure and ground state.", "The crystal lies 15 meV per atom above another structure of this formula, a measured one (COD 2105398) in space group P-31m.", "In our tests on compounds of Rh, Ir, Pd, Pt or Au with oxygen or a halogen, so narrow a gap in r²SCAN was typically 45 to 65% narrower than HSE06's, which may itself be too wide."]}, "run_times": {"this_property": ["r²SCAN relaxation in a fixed cell for the elastic constants, 5 runs (18 atoms, 196 k-points): from 19 s (3 steps) to 69 s (5 steps) on 16 vCPUs (AMD EPYC), summing to 3.5 min."]}}